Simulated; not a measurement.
{"formula": "C15H11I2MnN3", "space_group": "C2/c", "property": "band gap", "method": {"name": "HSE06, without phonons or spin–orbit coupling, but for the values that name the coupling", "program": "dft", "known_error": "We have no test on such magnets, and in our tests on 44 magnetic insulators of 3d metals HSE06 missed the measured gap by 0.7 eV on average."}, "notes": ["Excitations within a partly filled d shell can absorb light far below this gap.", "That is with the moments along c, and is only an estimate, since a magnet's band edges may be other states in the two methods.", "Coordinates of k are in the reciprocal axes of the conventional cell.", "The remaining notes are on the crystal's structure and ground state.", "r²SCAN+rVV10 can choose the wrong magnetic order, or give one to a crystal that really has none."], "caution": "The crystal's structure or ground state is in some doubt; see the notes after the results.", "values": {"band_gap_eV": 2.73, "gap_type": "indirect, but nearly direct", "valence_top_at": "zone-boundary point k = (1, 0, −0.5)", "conduction_bottom_at": "zone-boundary point k = (1, 0, 0)", "least_direct_gap_eV": 2.75, "least_direct_gap_at": "zone-boundary point k = (1, 0, 0)", "band_gap_with_spin_orbit_eV": 2.71}, "structure": {"cell": {"a": 17.083, "b": 9.733, "c": 11.745, "beta": 127.15}, "sites": [["Mn", "4e", 0, 0.2388, 0.25], ["C", "4e", 0, 0.7329, 0.25], ["C", "8f", 0.0492, 0.0526, 0.712], ["C", "8f", 0.0502, 0.1958, 0.7098], ["C", "8f", 0.1001, 0.0362, 0.1736], ["C", "8f", 0.1338, 0.2604, 0.1506], ["C", "8f", 0.1542, 0.0145, 0.6298], ["C", "8f", 0.1892, 0.2176, 0.1066], ["C", "8f", 0.1994, 0.0778, 0.0961], ["N", "4e", 0, 0.0152, 0.25], ["N", "8f", 0.0903, 0.1723, 0.1831], ["H", "4e", 0, 0.6216, 0.25], ["H", "8f", 0.088, 0.2511, 0.676], ["H", "8f", 0.1225, 0.3687, 0.1583], ["H", "8f", 0.1605, 0.124, 0.6203], ["H", "8f", 0.2221, 0.2939, 0.0802], ["H", "8f", 0.2422, 0.0391, 0.0627], ["I", "8f", 0.1293, 0.3938, 0.4808]], "relaxed_in": "r²SCAN+rVV10", "starting_structure": "a measured one from the Crystallography Open Database"}, "ground_state": {"method": "r²SCAN+rVV10", "program": "dft", "energy_above_hull_meV_per_atom": 183, "band_gap_eV": 1.36, "band_gap_with_spin_orbit_eV": 1.34, "magnetic_order": "antiferromagnetic", "kind_of_order_is_decided_in_this_method": false}, "notes_on_the_results": {"notes": ["The gap with spin–orbit coupling is HSE06's, less the 0.02 eV that the coupling takes from the gap in r²SCAN+rVV10 on this structure.", "The remaining notes are on the crystal's structure and ground state.", "Its volume ends 6% smaller than in the measured structure from which it began. The calculation leaves out thermal and zero-point expansion.", "The magnetic order is undecided, since the lowest states are too close to rank with confidence.", "The gap depends on the order: in r²SCAN+rVV10 and on the same k-points, another state, with a net moment of 5.0 μB per formula unit, has a gap that is 0.11 eV narrower."]}, "run_times": {"this_property": ["HSE06 single point with band energies (64 atoms, 16 k-points, bands at 3 k-points, spin-polarised): 2.6 min on 32 vCPUs (Intel Xeon)."]}}